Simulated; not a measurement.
{"formula": "FePt4", "space_group": "I4/m", "property": "surface energy and work function", "of": {"face": "(1 2 1)", "termination": "FePt4, with FePt4 at 2.25 Å beneath it as cut"}, "method": {"name": "r²SCAN on a slab", "program": "dft", "known_error": "In our r²SCAN tests on four faces of Fe and Ni, work functions were 0.25 to 1.0 eV too low, and Fe's mean surface energy matched measurement; other magnets' are untested."}, "notes": ["The slab was started in the crystal's magnetic order, and no other was tried at the face.", "The surface stress is rough: in our test on one face of a metal, it went from 0.8 to 1.9 N/m with the mesh and the thickness.", "The moments are sizes, for each element's outermost atoms, however deep those lie. Each is within a sphere whose radius is about 0.4 of its atom's shortest bond, so a change in that bond at the face changes the value by that alone.", "The cut breaks 27.3 Pt–Pt (2.72 to 2.80 Å) and 18.2 Fe–Pt (2.73 to 2.76 Å) bonds per nm², for the two new faces together.", "The slab is bare and stoichiometric. A learned potential (PET-OMat) chose its cut and starting positions, from which r²SCAN relaxed it. A reconstruction may have been missed, and no other thickness was tried.", "The values leave out spin–orbit coupling.", "The remaining notes are on the crystal's structure and ground state.", "r²SCAN puts the magnetic metals Cr, Fe and Co too low in energy beside many of their compounds, so one that has been made can seem unstable, most of all where that element is among its competing phases.", "r²SCAN can give a metal moments that are too large, or that the real one lacks, and can choose the wrong order."], "values": {"surface_energy_J_per_m2": 1.64, "work_function_eV": 5.43, "tensile_surface_stress_averaged_over_directions_N_per_m": 4.2, "outer_atoms_move_out_from_slab_middle_A": {"Pt": 0.0, "Fe": -0.12}, "moment_within_spheres_of_topmost_atoms_μB": {"Pt": 0.32, "Fe": 3.56}, "their_moment_within_spheres_in_the_crystal_μB": {"Pt": 0.38, "Fe": 3.46}}, "structure": {"cell": {"a": 6.153, "c": 3.921}, "sites": [["Fe", "2a", 0, 0, 0], ["Pt", "8h", 0.2019, 0.3957, 0]], "relaxed_in": "r²SCAN", "starting_structure": "a calculated one from the Alexandria database", "slab": {"atoms": 25, "thickness_A": 11.3, "surface_cell": {"a": 4.77, "b": 7.32, "gamma": 70.7}}}, "ground_state": {"method": "r²SCAN", "program": "dft", "energy_above_hull_meV_per_atom": 65, "magnetic_order": "ferromagnetic"}, "run_times": {"this_property": ["The learned potential PET-OMat, first guess at the structure, which DFT may not use (5 atoms): 7 s on 4 vCPUs (AMD EPYC).", "The learned potential PET-OMat, screening and relaxations of candidate slabs, 3 runs (at most 96 atoms): from 35 s (1 face) to 3.7 min (15 faces) on 16 vCPUs (AMD EPYC), summing to 5.0 min.", "r²SCAN relaxation in a fixed cell (25 atoms, 40 k-points, spin-polarised, cell with vacuum, 4 steps): 3.5 min on 16 vCPUs (Intel Xeon).", "r²SCAN single point (25 atoms, 96 k-points, spin-polarised, cell with vacuum): 6 s on one H100 GPU.", "r²SCAN single point (5 atoms, 2,784 k-points, spin-polarised): 1.9 min on 4 vCPUs (Intel Xeon 6975P-C).", "r²SCAN relaxation in a fixed cell, 4 runs (spin-polarised, cell with vacuum): from 31 s (15 atoms, 100 k-points, 5 steps) to 2.5 min (40 atoms, 32 k-points, 6 steps) on 16 vCPUs, summing to 7.1 min.", "r²SCAN single point, 8 runs (spin-polarised): from 26 s (5 atoms, 2,940 k-points) to 4.3 min (40 atoms, 72 k-points, cell with vacuum) on 16 vCPUs, summing to 13 min.", "Together these used 7.8 vCPU-hours and 6 s of an H100.", "These runs were for 5 cuts of its faces together."]}}